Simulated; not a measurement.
{"formula": "AgInTe2", "space_group": "I-42d", "property": "relaxed structure and ground state", "method": {"name": "LAK", "program": "VASP 6.6.1", "in_general": "The crystal is relaxed with density functional theory in VASP, a plane-wave PAW code, using LAK, a meta-GGA functional, with spin. DFT starts from a learned potential's guess (PET-MAD or PET-OMat) where that lies near the starting structure, and from the starting structure too where the guess goes far. A few collinear magnetic orders are tried wherever a moment survives, and the relaxation keeps the starting symmetry unless such an order lowers it. All this is at 0 K, for perfectly ordered crystals, without zero-point energy, spin–orbit coupling, a Hubbard U or long-range dispersion forces. VASP gives the energies, forces and stresses, and our own optimiser moves the atoms and the cell, with the stress corrected for the finite cutoff.", "caveats": ["Spin–orbit coupling, which is left out, may narrow this gap. In our tests on 257 tellurides, pooled over methods from PBE and r²SCAN to hybrids and G₀W₀, it took 0.2 eV off the gap in the median, and up to 0.6."]}, "structure": {"cell": {"a": 6.686, "c": 13.071}, "sites": [["Ag", "4a", 0, 0, 0], ["In", "4b", 0, 0, 0.5], ["Te", "8d", 0.2513, 0.25, 0.125]], "relaxed_in": "LAK", "starting_structure": "a measured one from the Crystallography Open Database", "before_relaxation": {"space_group": "I-42d", "cell": {"a": 6.467, "c": 12.633}, "sites": [["Ag", "4a", 0, 0, 0], ["In", "4b", 0, 0, 0.5], ["Te", "8d", 0.2618, 0.25, 0.125]]}}, "values": {"volume_Å3_per_atom": 36.52, "density_g_per_cm3": 5.43, "formation_energy_eV_per_atom": -0.446, "band_gap_eV": 0.61, "least_direct_gap_eV": 0.61, "magnetic_order": "none"}, "measured": ["Measured at an unlisted temperature: a = 6.467 Å and c = 12.633 Å (Kasiviswanathan et al., Journal of Materials Science Letters, 1986; COD 1509412). The relaxed volume is 10.6% larger. In the measured cell, the relaxed fractional coordinates put every atom within 0.07 Å of its measured place."], "notes_on_the_results": {"notes": ["Relaxed AgInTe₂: space group I-42d, 8 atoms in the primitive cell, 36.52 Å³ per atom, 5.43 g/cm³", "Neighbours: Ag has 4 Te at 2.88 Å [AgTe₄ tetrahedron]. In has 4 Te at 2.87 Å [InTe₄ tetrahedron]. Te has 2 In at 2.87 Å and 2 Ag at 2.88 Å.", "Formation energy: −0.446 eV per atom, from fcc Ag (space group Fm-3m), tetragonal In (space group I4/mmm) and trigonal Te (space group P3_121).", "Magnetism: no moments survive from a start with parallel spins.", "Band gap (LAK): 0.61 eV, direct, at Γ. Spin–orbit coupling, which is left out, may narrow this gap. In our tests on 257 tellurides, pooled over methods from PBE and r²SCAN to hybrids and G₀W₀, it took 0.2 eV off the gap in the median, and up to 0.6."]}, "run_times": {"this_calculation": ["VASP, LAK single point, 2 runs (8 atoms): 2.9 min (16 k-points, spin-polarised, light settings) and 6.2 min (128 k-points) on 4 vCPUs (AMD EPYC).", "The learned potential PET-OMat, finite-difference Hessian to precondition DFT's relaxation, 3 runs (8 atoms): 7 to 9 s each on 4 vCPUs, summing to 25 s.", "VASP, LAK relaxation, 2 runs (8 atoms, 32 k-points): 7.0 min (3 steps) and 8.8 min (4 steps) on 4 vCPUs (AMD EPYC).", "VASP, LAK relaxation (8 atoms, 75 k-points, 3 steps): 3.1 min on 16 vCPUs (Intel Xeon).", "VASP, LAK single point with band energies (8 atoms, 75 k-points, bands at 64 k-points): 13 min on 4 vCPUs (AMD EPYC).", "Together these used 3.4 vCPU-hours."]}}